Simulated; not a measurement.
{"formula": "Ba3Sr4Ca2", "space_group": "C2/m", "property": "magnetic moments under pressure", "method": {"name": "r²SCAN, from cells of slightly less and more volume with the shape and atoms relaxed, at 0 K", "program": "dft", "known_error": "In our tests of r²SCAN on three strongly magnetic metals, the net moment's fall with pressure was within 12% of the measured one in two of them, but three times too small in YFe₂, and in 29 crystals whose d ln m/d ln V was 1 or more, another meta-GGA found no magnetic order in half, and typically differed by a factor of two in the rest."}, "caution": "Some of these results are doubtful; see the notes after them.", "values": {"log_moment_slope_with_log_volume": -0.1, "hydrostatic_bulk_modulus_GPa": 11.3}, "structure": {"cell": {"a": 20.72, "b": 4.681, "c": 10.957, "beta": 106.52}, "sites": [["Ba", "2a", 0, 0, 0], ["Ba", "4i", 0.1164, 0, 0.6984], ["Sr", "4i", 0.2216, 0, 0.3341], ["Sr", "4i", 0.4372, 0, 0.6454], ["Ca", "4i", 0.3213, 0, 0.9752]], "relaxed_in": "r²SCAN", "starting_structure": "a calculated one from the Alexandria database"}, "ground_state": {"method": "r²SCAN", "program": "dft", "energy_above_hull_meV_per_atom": 16, "magnetic_order": "antiferromagnetic", "kind_of_order_is_decided_in_this_method": false}, "notes_on_the_results": {"notes": ["With 2% less and more volume (steps of 0.02 in ln V), and the shape and atoms relaxed, in the same magnetic order, the pressure changes by +0.23 and −0.22 GPa, which is a bulk modulus of 11.3 GPa. Each 1% of volume changes a by 0.38%, b by 0.26% and c by 0.35%, and the angles too.", "The integral of the spin density's size, which is 0.59 μB per atom, changes by +0.19% when squeezed and by −0.22% when stretched, so d ln m/d ln V is −0.10.", "Its elastic constants didn't settle whether the structure is mechanically stable, and these results are for it with its symmetry kept.", "The remaining notes are on the crystal's structure and ground state.", "The magnetic order is undecided, since the runs disagree on how the lowest states rank. Only some starts reach its moments, and DFT often gives such a metal moments that the real one lacks, so this one's may not be real."]}, "run_times": {"this_property": ["r²SCAN relaxation in a fixed cell, 9 runs (18 atoms, 108 k-points, spin-polarised): from 1.9 min (1 step) to 4.5 min (3 steps) on 16 vCPUs (AMD EPYC), summing to 28 min."]}}